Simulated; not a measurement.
{"formula": "RbMgI3", "space_group": "Pnma", "property": "relaxed structure and formation energy", "method": {"name": "r²SCAN+rVV10", "program": "our DFT code"}, "notes": ["A learned potential took the relaxation's first steps, and DFT finished it. No distortion of lower symmetry was looked for, except any that an order of spins or orbitals brings, so the crystal may be unstable against one.", "The values with spin–orbit coupling rest on a further run, with no atom moved. All the others leave it out. In our tests on six compounds, our DFT code and VASP differed by 0.01 eV per atom on average in the coupling's effect on the formation energy.", "The hull is built from a list of measured and predicted phases of these elements, in the same method. Most of those were relaxed by a learned potential and then loosely by DFT, which in a few left the potential's cell as it was.", "A label such as I1 counts that element's sites, in the structure's order.", "The formation energy is relative to bcc Rb, hcp Mg and solid I₂.", "The gap of a halide in r²SCAN+rVV10 is typically 25 to 35% too narrow, by our tests.", "With spin–orbit coupling a gap in r²SCAN+rVV10 is usually too narrow, so it needn't be nearer the real one than the gap without."], "caution": "Some of these results are doubtful; see the notes after them.", "structure": {"cell": {"a": 10.207, "b": 4.374, "c": 16.586}, "sites": [["Rb", "4c", 0.0639, 0.25, 0.1735], ["Mg", "4c", 0.3395, 0.25, 0.9446], ["I", "4c", 0.2208, 0.25, 0.7912], ["I", "4c", 0.3281, 0.25, 0.5047], ["I", "4c", 0.4747, 0.25, 0.1023]], "relaxed_in": "r²SCAN+rVV10", "before_relaxation": {"source": "a calculated one from the Alexandria database", "space_group": "Pnma", "cell": {"a": 10.55, "b": 4.443, "c": 17.029}, "sites": [["Rb", "4c", 0.0528, 0.25, 0.1743], ["Mg", "4c", 0.3417, 0.25, 0.9464], ["I", "4c", 0.2319, 0.25, 0.7939], ["I", "4c", 0.3231, 0.25, 0.5042], ["I", "4c", 0.4766, 0.25, 0.0989]]}}, "values": {"formation_energy_eV_per_atom": -1.433, "energy_above_hull_meV_per_atom": 0, "cohesive_energy_eV_per_atom": 2.83, "band_gap_eV": 3.87, "gap_is_direct": true, "least_direct_gap_eV": 3.87, "density_g_per_cm3": 4.4, "volume_Å3_per_atom": 37.02, "magnetic_order": "none", "formation_energy_with_spin_orbit_eV_per_atom": -1.417, "band_gap_with_spin_orbit_eV": 3.64, "least_direct_gap_with_spin_orbit_eV": 3.66, "dimensions_of_bonding": 3, "is_polar": false, "nearest_neighbours_Å": {"Mg–I": 2.82, "Rb–I": 3.66}, "neighbours": {"Rb": "9 I (8 at 3.66 to 3.83 and 1 at 4.36 Å) and 2 Rb at 4.37 Å", "Mg": "6 I at 2.82 to 3.00 Å [MgI₆ octahedron, angles 85 to 96°]", "I1": "1 Mg at 2.82 Å and 4 Rb (2 at 3.66 and 2 at 3.68 Å)", "I2": "2 Mg at 2.95 Å (96° apart) and 3 Rb (2 at 3.72 and 1 at 3.81 Å)", "I3": "3 Mg (1 at 2.96 and 2 at 3.00 Å) and 2 Rb at 3.83 and 4.36 Å"}, "lowest_mixture_of_other_formulas": [{"formula": "Rb4MgI6", "space_group": "R-3c", "share_of_atoms": 0.55, "formation_energy_eV_per_atom": -1.583, "structure_is_by_analogy": true}, {"formula": "MgI2", "space_group": "P-3m1", "share_of_atoms": 0.45, "formation_energy_eV_per_atom": -1.223, "structure_is_from": "the Materials Project"}], "energy_above_that_mixture_meV_per_atom": -12}, "notes_on_the_results": {"notes": ["Through its 6 I, Mg shares edges with 4 Mg. That count leaves out Rb.", "Only estimates put some other structures of this formula higher, so one may still be lower. They rest partly on a stored DFT result in our DFT code's r²SCAN, shifted by a fit to the scale of our DFT code's r²SCAN+rVV10, and partly on structures that a learned potential relaxed, and DFT didn't. The nearest are in space groups Cmcm and P6_3/mmc, and are estimated to lie about 25 and 30 meV per atom higher.", "The relaxed crystal is itself among the listed phases, one from Alexandria.", "No moments survive from a start with parallel spins.", "The band gap is direct, at a point near k = (0.11, 0, 0). Here k is in the reciprocal axes of the conventional cell.", "Its band edges weren't searched for again with spin–orbit coupling, so its gap with that may be too wide."], "on_the_method": {"known_error": "On compounds with a large volume per atom in our tests, it missed measured formation enthalpies by 0.06 eV per atom and volumes by 1.7% on average. Its competing phases and elements may have used any of our builds. Put on one zero, their energies agreed within 0.13 meV per atom in nine of ten, but about one magnetic run in fifty ended in another state."}}, "run_times": {"relaxation_and_ground_state": ["The learned potential PET-MAD, first guess at the structure, which DFT may not use (20 atoms): 22 s on 4 vCPUs (Intel Xeon).", "Our DFT code, r²SCAN+rVV10 single point (20 atoms, 16 k-points, spin-polarised): 8 s on 16 vCPUs (AMD EPYC).", "Our DFT code, r²SCAN+rVV10 single point (20 atoms, 8 k-points): 32 s on 4 vCPUs (Intel Xeon).", "Our DFT code, r²SCAN+rVV10 relaxation, 2 runs (20 atoms): 9 s (60 k-points, 2 steps) and 14 s (16 k-points, 7 steps) on 16 vCPUs (AMD EPYC).", "Our DFT code, r²SCAN+rVV10 single point with band energies, 3 runs (20 atoms, 16 k-points): from 10 s (bands at 7 k-points) to 26 s (bands at 36 k-points) on 16 vCPUs (Intel Xeon), summing to 51 s.", "Our DFT code, r²SCAN+rVV10+SOC single point with band energies (20 atoms, 8 k-points, bands at 13 k-points): 18 s on 16 vCPUs (AMD EPYC).", "Together these used 30 vCPU-minutes."]}}